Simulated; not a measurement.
{"molecule": "CoH2F", "what": "How fluorodihydridocobalt ionises, takes up an electron and breaks into ions, in the gas", "formula": "H2CoF", "about": "Each species is calculated as one molecule in vacuum, in its lowest form found. Molecules are chosen to fill series, and some have never been made.", "series": ["The ions of MH2F, in the gas", "The ions of CoHₙF, in the gas", "The ions of CoH₃₋ₙFₙ, in the gas", "Ions by the loss of H from MH2F, in the gas", "Ions by the loss of F from MH2F, in the gas", "Ions by the loss of F from CoHₙF, in the gas", "Ions by the loss of F from CoH₃₋ₙFₙ, in the gas"], "method": {"program": "PySCF 2.15.1, with density fitting. Our own code converges most of its orbitals, by direct minimisation, moves the atoms, and does some of its sums in a faster order.", "structures": "Relaxed in ωB97X-D3(BJ) and def2-TZVP (def2-SVP on C and H past 12 atoms), with core potentials beyond Kr, and with diffuse s and p functions for an anion. Differences of its forces gave the harmonic vibrations. Hirshfeld's charges and spins rest on spherical, spin-restricted Hartree–Fock atoms in their ground configurations, with fractional fillings.", "search": "A neutral's shapes, conformers and spins were searched with the learned potential OrbMol-v2, and then with DFT. Each ion was relaxed in its likely spins, first in def2-SVP, from the neutral's structure, from forms that the potential proposed and, with up to 8 atoms, from stretched and bent ones. It's the lowest form that any start reached, even if its bonds changed. Other isomers weren't searched for, and may lie lower.", "energies": "Differences of single points on those structures, with all electrons and scalar relativity (X2C), in x2c-TZVPPall with diffuse s, p and d functions (on H, x2c-TZVPall with a diffuse s). Each electronic state is the lowest found in ωB97X-D3(BJ), and the other methods start from it. Open shells are unrestricted, and so is a singlet where that was found to lower it. The main method is ωB97M-V, whose VV10 term is added after convergence, and B2GP-PLYP is a double hybrid. Each species has the spin that is lowest in ωB97M-V, unless all three other functionals put another lower. PBE0, and r²SCAN more so, tend to spread a hole or an extra electron too widely, which makes such ions too stable. An anion counts only if it holds its electron, in ωB97M-V and at its own structure, since the energy of one that doesn't depends on the basis.", "CCSD(T)": "On BHandHLYP's determinant of the same state, in x2c-QZVPPall with diffuse s to f functions (on H, x2c-TZVPPall with diffuse s and p). The empty orbitals are cut to the natural ones with fillings over about 10⁻⁴, and MP2 adds the rest. The valence is correlated, with the outer core of groups 1 to 12 and the filled d shell of groups 13 and 14. It isn't extrapolated to a complete basis.", "shared_terms": "Every method's value includes the same spin–orbit shift, from two-component X2C with Boettger's screening, in a split-valence basis, with 30% exact and 70% non-collinear Slater exchange, whose spin part is scaled where a transition metal's spin would otherwise change. In tests that scaling itself lowered a state by up to 0.14 eV (2% of an ionisation energy), and which states had it isn't recorded. The shift can also miss much of a degenerate level's lowering, which matters most in small radicals of heavy metals. Adiabatic values and thresholds are for 0 K, with the same unscaled zero-point energies. Vertical ones have none. An affinity is positive where the anion lies below the neutral.", "neutrals_whose_search_was_refined_in_PBE0-D3(BJ)_in_dft": ["CoHF"]}, "checks_against_measurements": ["On 24 measured vertical ionisation energies of transition metals' compounds (d⁰ and d¹⁰ halides and oxides, metallocenes and two carbonyls), ωB97M-V is off by a mean of 0.22 eV (2.3%), which passes the limit of 5% that was set beforehand, as do its trends. It had no case like this one, so this counts as unchecked.", "On 23 measured adiabatic ionisation energies of transition metals' compounds (small oxides, carbonyls, Cp compounds and three monofluorides), ωB97M-V is off by a mean of 0.22 eV (2.9%), which passes the limit of 5% that was set beforehand, as do its trends. It had no case like this one, so this counts as unchecked.", "On 36 measured adiabatic electron affinities of transition metals' compounds (mostly oxides and carbonyls, with only two halides), ωB97M-V is off by a mean of 0.20 eV (9.8%), which passes the limit of 12% that was set beforehand, as do its trends. It had no case like this one, so this counts as unchecked.", "On 14 measured vertical detachment energies (two thirds of them of metal halides' closed-shell anions), ωB97M-V is off by a mean of 0.13 eV (2.7%), but that is too few to judge. It gave no value for 1 more. Its mean signed error is -2.0%, and its largest is 0.22 eV. Its differences between related molecules are 17% off, and 5 of the 5 that are clearly not zero have the right sign. The other methods' mean errors are PBE0-D3(BJ) 11.1% on 14, r²SCAN-D4 15.0% on 14, B2GP-PLYP-D3(BJ) 5.4% on 14, CCSD(T) 1.2% on 14.", "On 16 measured thresholds of dissociative ionisation (of halomethanes, three hydrides and three carbonyls), ωB97M-V is off by a mean of 0.25 eV (2.1%), which passes the limit of 3% that was set beforehand, as do its trends. It had no case like this one, so this counts as unchecked.", "Vertical affinities and the other thresholds have no check of their own."], "check_of_the_search": "120 of these molecules, of up to 25 atoms, were drawn at random and calculated again from other starts, with twice the search. Of 63 main-group ones, 59 kept their ionisation energies and adiabatic affinity within 0.05 eV (about 0.5% of an ionisation energy), and in 1 a value changed by over 0.2 eV or only one search found the ion. Of 57 with a transition metal, 54 kept their ionisation energies and adiabatic affinity within 0.05 eV (about 0.5% of an ionisation energy), and in none a value changed by over 0.2 eV or only one search found the ion.", "check_in_a_second_code": "Psi4 1.11 repeated ωB97M-V's single points for 56 small molecules drawn at random, from its own first guess and with no search for the electronic state. Of 99 adiabatic ionisation energies and affinities, 88 agree within 0.02 eV (about 0.2% of an ionisation energy, or 1% of an affinity), and 9 differ by over 0.1 eV. In 8 of those Psi4's total energies are the higher, as they would be if it stopped in a higher state. The median difference is 0.3 meV. ", "doubts": ["Some of these results are doubtful; see the notes after them."], "ionisation": {"vertical_ionisation_energy": {"eV": {"ωB97M-V": 10.11, "PBE0-D3(BJ)": 9.83, "r²SCAN-D4": 9.69, "B2GP-PLYP-D3(BJ)": 10.73, "CCSD(T)": 10.06}, "agreement": "They agree on its sign, and span 1.04 eV (10% of ωB97M-V's).", "of_which_eV": {"spin–orbit": -0.04}}, "adiabatic_ionisation_energy": {"the_ion_is": "rearranged", "eV": {"ωB97M-V": 7.11, "PBE0-D3(BJ)": 6.88, "r²SCAN-D4": 7.49, "B2GP-PLYP-D3(BJ)": 7.14, "CCSD(T)": 7.32}, "agreement": "They agree on its sign, and span 0.61 eV (9% of ωB97M-V's).", "of_which_eV": {"zero-point": -0.01, "spin–orbit": 0.01}}, "the_ion's_relaxation_from_the_neutral's_structure_in_ωB97M-V_eV": -3.04, "the_orbital_that_is_emptied_in_ωB97M-V": {"percent_on": {"Co 3d": 92, "F 2p": 7}, "rms_radius_Å": 0.8, "without_that_electron_it_is_a": "doublet"}, "notes": ["CoH2F⁺ has 1 new H–H contact at a bonding distance (0.78 Å).", "A spectrum is unlikely to show the adiabatic value, since that form is so unlike the neutral, and a barrier may lie between them."]}, "attachment": {"vertical_electron_affinity": {"eV": {"ωB97M-V": 1.23, "PBE0-D3(BJ)": 1.34, "r²SCAN-D4": 1.41, "B2GP-PLYP-D3(BJ)": 1.27, "CCSD(T)": 1.37}, "agreement": "They agree on its sign, and span 0.18 eV (15% of ωB97M-V's).", "of_which_eV": {"spin–orbit": -0.01}}, "adiabatic_electron_affinity": {"eV": {"ωB97M-V": 3.14, "PBE0-D3(BJ)": 3.3, "r²SCAN-D4": 2.87, "B2GP-PLYP-D3(BJ)": 2.92, "CCSD(T)": 2.9}, "agreement": "They agree on its sign, and span 0.43 eV (14% of ωB97M-V's).", "of_which_eV": {"zero-point": 0.17, "spin–orbit": -0.01}}, "anion's_vertical_detachment_energy": {"eV": {"ωB97M-V": 3.34, "PBE0-D3(BJ)": 3.2, "r²SCAN-D4": 3.02, "B2GP-PLYP-D3(BJ)": 3.28, "CCSD(T)": 3.39}, "agreement": "They agree on its sign, and span 0.37 eV (11% of ωB97M-V's).", "of_which_eV": {"spin–orbit": 0.0}}, "the_ion's_relaxation_from_the_neutral's_structure_in_ωB97M-V_eV": -1.74, "the_extra_electron's_orbital_in_the_relaxed_anion_in_ωB97M-V": {"percent_on": {"Co 3d": 94, "F 2p": 5}, "rms_radius_Å": 0.8, "without_that_electron_it_is_a": "quintet"}}, "breaking": {"a_threshold_is": "The least energy that an electron has to bring, for two parts at rest in their lowest forms. An ion can appear later than that, since no barrier or rate of breaking is calculated, and attachment happens only at the molecule's resonances, which aren't calculated either. A negative threshold means that the step gives out energy. To break a bond into neutrals or an ion pair, an electron usually has to excite the molecule first, which can take several eV more than the energy given. Only the breaks that are listed were calculated, and another, such as one within a ligand or the loss of H2 or HX, may need less.", "breaks": [{"parts": [{"species": "CoHF", "name": "fluorohydridocobalt", "spins": {"CoHF": "quartet", "CoHF⁺": "triplet", "CoHF⁻": "triplet"}, "in_ωB97M-V_eV": {"adiabatic ionisation energy": 10.51, "adiabatic electron affinity": 1.65}}, {"species": "H", "name": "hydrogen atom", "spins": {"H": "doublet", "H⁺": "singlet", "H⁻": "singlet"}, "in_ωB97M-V_eV": {"adiabatic ionisation energy": 13.45, "adiabatic electron affinity": 0.76}}], "thresholds": [{"bond dissociation energy at 0 K": "CoH2F → CoHF + H", "eV": {"ωB97M-V": 0.7, "PBE0-D3(BJ)": 0.42, "r²SCAN-D4": 1.1, "B2GP-PLYP-D3(BJ)": 0.7, "CCSD(T)": 0.93}, "agreement": "They agree on its sign, and span 0.68 eV (97% of ωB97M-V's).", "of_which_eV": {"zero-point": -0.23, "spin–orbit": 0.01}}, {"dissociative ionisation": "e⁻ + CoH2F → CoHF⁺ + H + 2 e⁻", "eV": {"ωB97M-V": 11.21, "PBE0-D3(BJ)": 10.88, "r²SCAN-D4": 11.25, "B2GP-PLYP-D3(BJ)": 11.42, "CCSD(T)": 11.34}, "agreement": "They agree on its sign, and span 0.54 eV (5% of ωB97M-V's).", "of_which_eV": {"zero-point": -0.25, "spin–orbit": 0.01}, "dissociation_energy_of_CoH2F⁺_into_these_in_ωB97M-V_eV": 4.1}, {"dissociative ionisation": "e⁻ + CoH2F → CoHF + H⁺ + 2 e⁻", "eV": {"ωB97M-V": 14.15, "PBE0-D3(BJ)": 14.06, "r²SCAN-D4": 14.7, "B2GP-PLYP-D3(BJ)": 14.28, "CCSD(T)": 14.54}, "agreement": "They agree on its sign, and span 0.64 eV (5% of ωB97M-V's).", "of_which_eV": {"zero-point": -0.23, "spin–orbit": 0.01}, "dissociation_energy_of_CoH2F⁺_into_these_in_ωB97M-V_eV": 7.04}, {"dissociative attachment": "e⁻ + CoH2F → CoHF⁻ + H", "eV": {"ωB97M-V": -0.95, "PBE0-D3(BJ)": -1.12, "r²SCAN-D4": -0.74, "B2GP-PLYP-D3(BJ)": -0.73, "CCSD(T)": -0.64}, "agreement": "They agree on its sign, and span 0.48 eV (51% of ωB97M-V's).", "of_which_eV": {"zero-point": -0.25, "spin–orbit": 0.01}, "dissociation_energy_of_CoH2F⁻_into_these_in_ωB97M-V_eV": 2.19}, {"dissociative attachment": "e⁻ + CoH2F → CoHF + H⁻", "eV": {"ωB97M-V": -0.07, "PBE0-D3(BJ)": -0.16, "r²SCAN-D4": 0.42, "B2GP-PLYP-D3(BJ)": 0.19, "CCSD(T)": 0.21}, "agreement": "They disagree on its sign, and span 0.58 eV (829% of ωB97M-V's).", "of_which_eV": {"zero-point": -0.23, "spin–orbit": 0.01}, "dissociation_energy_of_CoH2F⁻_into_these_in_ωB97M-V_eV": 3.07}, {"ion pair": "e⁻ + CoH2F → CoHF⁺ + H⁻ + e⁻", "eV": {"ωB97M-V": 10.44, "PBE0-D3(BJ)": 10.29, "r²SCAN-D4": 10.57, "B2GP-PLYP-D3(BJ)": 10.91, "CCSD(T)": 10.62}, "agreement": "They agree on its sign, and span 0.62 eV (6% of ωB97M-V's).", "of_which_eV": {"zero-point": -0.25, "spin–orbit": 0.01}}]}, {"parts": [{"species": "CoH2", "name": "cobalt dihydride", "spins": {"CoH2": "quartet", "CoH2⁺": "triplet", "CoH2⁻": "triplet"}, "in_ωB97M-V_eV": {"adiabatic ionisation energy, to CoH2⁺ (rearranged)": 7.32, "adiabatic electron affinity": 1.46}, "notes": ["CoH2⁺ has 1 new H–H contact at a bonding distance (0.79 Å)."]}, {"species": "F", "name": "fluorine atom", "spins": {"F": "doublet", "F⁺": "triplet", "F⁻": "singlet"}, "in_ωB97M-V_eV": {"adiabatic ionisation energy": 17.43, "adiabatic electron affinity": 3.34}}], "thresholds": [{"bond dissociation energy at 0 K": "CoH2F → CoH2 + F", "eV": {"ωB97M-V": 3.26, "PBE0-D3(BJ)": 2.99, "r²SCAN-D4": 3.77, "B2GP-PLYP-D3(BJ)": 3.35, "CCSD(T)": 3.59}, "agreement": "They agree on its sign, and span 0.78 eV (24% of ωB97M-V's).", "of_which_eV": {"zero-point": -0.15, "spin–orbit": 0.01}}, {"dissociative ionisation": "e⁻ + CoH2F → CoH2⁺ (rearranged) + F + 2 e⁻", "eV": {"ωB97M-V": 10.58, "PBE0-D3(BJ)": 10.42, "r²SCAN-D4": 11.31, "B2GP-PLYP-D3(BJ)": 10.42, "CCSD(T)": 11.06}, "agreement": "They agree on its sign, and span 0.89 eV (8% of ωB97M-V's).", "of_which_eV": {"zero-point": -0.04, "spin–orbit": 0.01}, "dissociation_energy_of_CoH2F⁺_into_these_in_ωB97M-V_eV": 3.47}, {"dissociative ionisation": "e⁻ + CoH2F → CoH2 + F⁺ + 2 e⁻", "eV": {"ωB97M-V": 20.69, "PBE0-D3(BJ)": 20.42, "r²SCAN-D4": 21.29, "B2GP-PLYP-D3(BJ)": 20.72, "CCSD(T)": 20.92}, "agreement": "They agree on its sign, and span 0.87 eV (4% of ωB97M-V's).", "of_which_eV": {"zero-point": -0.15, "spin–orbit": 0.01}, "dissociation_energy_of_CoH2F⁺_into_these_in_ωB97M-V_eV": 13.58}, {"dissociative attachment": "e⁻ + CoH2F → CoH2⁻ + F", "eV": {"ωB97M-V": 1.8, "PBE0-D3(BJ)": 1.63, "r²SCAN-D4": 2.11, "B2GP-PLYP-D3(BJ)": 1.78, "CCSD(T)": 2.22}, "agreement": "They agree on its sign, and span 0.59 eV (33% of ωB97M-V's).", "of_which_eV": {"zero-point": -0.18, "spin–orbit": 0.01}, "dissociation_energy_of_CoH2F⁻_into_these_in_ωB97M-V_eV": 4.94}, {"dissociative attachment": "e⁻ + CoH2F → CoH2 + F⁻", "eV": {"ωB97M-V": -0.08, "PBE0-D3(BJ)": -0.23, "r²SCAN-D4": 0.48, "B2GP-PLYP-D3(BJ)": -0.01, "CCSD(T)": 0.25}, "agreement": "They disagree on its sign, and span 0.71 eV (888% of ωB97M-V's).", "of_which_eV": {"zero-point": -0.15, "spin–orbit": 0.01}, "dissociation_energy_of_CoH2F⁻_into_these_in_ωB97M-V_eV": 3.06}, {"ion pair": "e⁻ + CoH2F → CoH2⁺ (rearranged) + F⁻ + e⁻", "eV": {"ωB97M-V": 7.25, "PBE0-D3(BJ)": 7.2, "r²SCAN-D4": 8.02, "B2GP-PLYP-D3(BJ)": 7.07, "CCSD(T)": 7.72}, "agreement": "They agree on its sign, and span 0.95 eV (13% of ωB97M-V's).", "of_which_eV": {"zero-point": -0.04, "spin–orbit": 0.01}}]}], "notes": ["In ωB97M-V the lowest dissociative ionisation here is e⁻ + CoH2F → CoH2⁺ (rearranged) + F + 2 e⁻, at 10.58 eV. Another is lower in r²SCAN-D4.", "Of the thresholds given, the lowest whose ion keeps its own bonds is e⁻ + CoH2F → CoHF⁺ + H + 2 e⁻, at 11.21 eV.", "In ωB97M-V the lowest dissociative attachment here is e⁻ + CoH2F → CoHF⁻ + H, at -0.95 eV. It's the lowest in the other methods too."]}, "structures": [{"species": "CoH2F", "spin": "singlet", "spins_relaxed": ["singlet", "triplet", "quintet"], "electronic_energies_of_other_low_spins_over_this_one_eV": {"quintet": {"ωB97M-V": 0.11, "PBE0-D3(BJ)": -0.18, "r²SCAN-D4": 0.05, "B2GP-PLYP-D3(BJ)": 0.27}}, "starts_relaxed": {"by the learned potential": 40, "by DFT": 14}, "in_ωB97X-D3(BJ)": {"parts": [{"part": "Co", "count": 1, "Hirshfeld_charge_e": 0.33}, {"part": "H", "count": 2, "distances_Å": {"Co–H": 1.423}, "Hirshfeld_charge_e": -0.03}, {"part": "F", "count": 1, "distances_Å": {"Co–F": 1.7}, "Hirshfeld_charge_e": -0.27}], "angles_degrees": {"F–Co–H": [106], "H–Co–H": [80]}, "zero_point_energy_eV": 0.43, "harmonic_wavenumbers_cm⁻¹": "560 576 662 732 2188 2222", "atoms_Å": "Co 0.000 0.000 0.000; H -0.336 1.187 -0.710; H -0.708 0.704 1.014; F 1.647 0.141 0.397"}}, {"species": "CoH2F⁺", "spin": "quartet", "⟨S²⟩_in_ωB97M-V": 3.76, "spins_relaxed": ["doublet", "quartet", "sextet"], "starts_relaxed": {"by the learned potential": 44, "by DFT": 10}, "in_ωB97X-D3(BJ)": {"parts": [{"part": "Co", "count": 1, "Hirshfeld_charge_e": 0.95, "Hirshfeld_spin": 2.76}, {"part": "H", "count": 2, "distances_Å": {"Co–H": 1.92}, "Hirshfeld_charge_e": 0.13, "Hirshfeld_spin": 0.01}, {"part": "F", "count": 1, "distances_Å": {"Co–F": 1.69}, "Hirshfeld_charge_e": -0.2, "Hirshfeld_spin": 0.22}], "angles_degrees": {"F–Co–H": [166, 167], "H–Co–H": [23]}, "zero_point_energy_eV": 0.425, "harmonic_wavenumbers_cm⁻¹": "128 191 727 796 1056 3955", "atoms_Å": "Co 0.000 0.000 0.000; H -1.885 -0.058 0.361; H -1.727 0.696 0.462; F 1.570 -0.231 -0.581"}}, {"species": "CoH2F⁻", "spin": "quartet", "⟨S²⟩_in_ωB97M-V": 3.76, "spins_relaxed": ["doublet", "quartet"], "starts_relaxed": {"by the learned potential": 40, "by DFT": 17}, "in_ωB97X-D3(BJ)": {"parts": [{"part": "Co", "count": 1, "Hirshfeld_charge_e": -0.01, "Hirshfeld_spin": 2.76}, {"part": "H", "count": 2, "distances_Å": {"Co–H": 1.663}, "Hirshfeld_charge_e": -0.26, "Hirshfeld_spin": 0.07}, {"part": "F", "count": 1, "distances_Å": {"Co–F": 1.869}, "Hirshfeld_charge_e": -0.46, "Hirshfeld_spin": 0.1}], "angles_degrees": {"F–Co–H": [118], "H–Co–H": [123]}, "zero_point_energy_eV": 0.265, "harmonic_wavenumbers_cm⁻¹": "156i 363 498 581 1403 1433", "atoms_Å": "Co 0.000 0.000 0.000; H -0.645 1.527 0.135; H -0.551 -1.135 -1.083; F 1.423 -0.465 1.119"}}], "notes_on_the_results": {"doubts": ["ωB97M-V is 0.48 eV from CCSD(T) for e⁻ + CoH2F → CoH2⁺ (rearranged) + F + 2 e⁻ (and over 0.35 eV for 3 more thresholds), so the main value is unsure.", "CCSD(T) is unsure, since its triples move it by 0.86 eV for e⁻ + CoH2F → CoH2 + F⁺ + 2 e⁻ (and over 0.6 eV for the adiabatic ionisation energy and 6 more thresholds).", "The double hybrid lies 0.62 eV outside the other functionals' range for the vertical ionisation energy. Either side may be wrong, as where one determinant describes a species badly.", "The methods disagree on the spin of CoH2F: the quintet is lower in PBE0-D3(BJ), by up to 0.18 eV. The relaxed CoH2F is taken as the singlet in every method.", "One start of CoH2F rearranged or fell apart, and ended 1.8 eV lower in the search's def2-SVP. The values are for the intact form.", "CoH2F⁻ keeps 1 imaginary mode, of up to 156i cm⁻¹, which pushing the atoms that way didn't remove.", "In ωB97M-V, CoHF⁺ is a mixture of spins (⟨S²⟩ is 2.19, against 2.00 for a pure triplet), and no energy is corrected for that.", "In the reference determinant of B2GP-PLYP-D3(BJ), CoHF⁻ is a mixture of spins (⟨S²⟩ is 2.42, against 2.00 for a pure triplet), which makes B2GP-PLYP-D3(BJ) less sure.", "In ωB97M-V, CoH2F⁺ at the neutral's structure is a mixture of spins (⟨S²⟩ is 0.92, against 0.75 for a pure doublet), and no energy is corrected for that.", "The lowest state of CoH2F at the anion's structure differs from the anion's by more than one electron's orbital, so a spectrum's first strong band may be another's."]}, "run_times": ["search over shapes, conformers and spins, with the learned potential OrbMol-v2, 2 runs (3 to 4 atoms): 13 to 15 s each on 4 vCPUs (AMD EPYC).", "ωB97X-D3(BJ) relaxations of a neutral species, with its vibrations, and its single points in four functionals and with spin–orbit coupling, and its ions at that structure, its Hartree–Fock orbitals and its dipole in small fields, in PySCF, 5 runs (1 to 4 atoms): 6 to 710 s each on 4 vCPUs (AMD EPYC).", "CCSD(T) in a quadruple-zeta basis, in PySCF, 6 runs (3 to 4 atoms): 69 to 222 s each on 8 vCPUs (AMD EPYC).", "search over the ions' shapes, conformers and spins, with the learned potential OrbMol-v2, 3 runs (3 to 4 atoms): 15 to 46 s each on 4 vCPUs (AMD EPYC, Intel Xeon).", "ωB97X-D3(BJ) relaxations of a cation, with its vibrations, and its single points in four functionals and with spin–orbit coupling, in PySCF, 5 runs (1 to 4 atoms): 4 to 284 s each on 4 vCPUs (AMD EPYC).", "ωB97X-D3(BJ) relaxations of an anion, with its vibrations, and its single points in four functionals and with spin–orbit coupling, in PySCF, 5 runs (1 to 4 atoms): 4 to 432 s each on 4 vCPUs (AMD EPYC).", "CCSD(T) in a quadruple-zeta basis, in PySCF, 9 runs (1 to 3 atoms): 4 to 91 s each on 4 vCPUs (AMD EPYC, Intel Xeon)."]}